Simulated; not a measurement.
{"formula": "BaZn2(PO4)2", "space_group": "P2_1/c", "property": "point defect", "of": {"defect": "interstitial Zn"}, "method": {"name": "HSE06 supercell at one k-point, with the atoms held where r²SCAN left them after a search in PBEsol, and corrected for its size", "program": "VASP 6.6.1, with our DFT code for the band gap and the permittivities, and pydefect 0.10.1 for the correction", "known_error": "This sort of defect wasn't checked systematically, but donors' levels deeper than 0.1 eV were 0.3 eV from measured ones on average, and anion vacancies' 0.5 eV."}, "notes": ["Charges from +2 to 0 were calculated, in a supercell of 104 atoms whose images lie 12.4 Å apart. There, at one mean-value k-point, away from Γ, VASP relaxed seven defect structures with PBEsol, and then, with r²SCAN, the best at each charge that the defect held. A relaxation stops, often at its first step in the second functional, once it is predicted to gain under 4 meV more in the first or 8 meV in the second, and that gain is counted. One that runs out of steps may have up to 50 meV left. The size correction (after Kumagai and Oba) uses a static permittivity of 6.7 to 7.2 by axis.", "Only its likeliest places were calculated, so a lower one may have been missed. Only the nearest neighbours are listed, so longer bonds may be left out.", "The remaining notes are on the crystal's structure and ground state.", "The gap in r²SCAN is typically 20 to 30% too narrow, by our tests."], "caution": "Some of these results are doubtful; see the notes after them.", "structure": {"cell": {"a": 8.594, "b": 9.773, "c": 9.141, "beta": 91.41}, "sites": [["Ba", "4e", 0.2466, 0.0843, 0.1041], ["Zn", "4e", 0.085, 0.6814, 0.0586], ["Zn", "4e", 0.4271, 0.0745, 0.7102], ["P", "4e", 0.0578, 0.0888, 0.742], ["P", "4e", 0.4528, 0.7029, 0.0734], ["O", "4e", 0.0058, 0.0513, 0.3076], ["O", "4e", 0.045, 0.6328, 0.6294], ["O", "4e", 0.0521, 0.1921, 0.6159], ["O", "4e", 0.226, 0.0799, 0.8042], ["O", "4e", 0.297, 0.6528, 0.0096], ["O", "4e", 0.4216, 0.1933, 0.5443], ["O", "4e", 0.4446, 0.6462, 0.6237], ["O", "4e", 0.4947, 0.1111, 0.2962]], "relaxed_in": "r²SCAN", "starting_structure": "a measured one from the Crystallography Open Database"}, "values": {"host_band_gap_eV": 6.11, "stable_charges": [2, 0], "further_charges_may_be_stable": true, "transition_levels": [{"charges": "+2/0", "above_valence_band_eV": 3.49, "below_conduction_band_eV": 2.62}]}, "ground_state": {"method": "r²SCAN", "program": "our DFT code", "energy_above_hull_meV_per_atom": 0, "magnetic_order": "none"}, "notes_on_the_results": {"notes": ["VASP then ran HSE06 on three of the defect's structures and on the perfect cell, with the atoms held. Those are the states that were stable in r²SCAN or might become so, and the hybrid hasn't tested any other charge. The valence-band top is the perfect cell's highest level, moved by r²SCAN's step from its k-point to the true top, and the gap of 6.1 eV is HSE06's by our DFT code.", "As the Fermi level rises through the gap, the defect's charge goes from +2 to 0. (+2/0) lies 3.49 eV above the valence-band top and 2.62 eV below the conduction-band bottom. It takes more than one electron at once (negative U), and there the charge +1 lies 0.12 eV higher. No negative state was found to be stable in the gap.", "Counting from the valence-band top, the study from r²SCAN's energies, in the same gap, has (+2/0) at 3.42 eV.", "At a charge of +2, it has 3 O at 1.92 to 2.02 Å. At a charge of 0, it has 9 O at 2.59 to 3.15 Å, 2 Zn at 2.76 to 2.81 Å and 2 P at 3.09 Å.", "No run was made at a negative charge, since the search stops where PBEsol shows no level of the defect's own for more electrons, so such a state isn't ruled out.", "HSE06 often makes so wide a gap too narrow, by a few tenths of an eV or, in the widest, by over 2 eV, so levels may lie further from one edge or both than is given, and one just inside the true gap may be missed."]}, "run_times": {"this_property": ["Our DFT code, r²SCAN single point (52 atoms, 16 k-points): 14 s on 16 vCPUs (AMD EPYC).", "Our DFT code, HSE06 single point (52 atoms, 8 k-points): 2.9 min on 32 vCPUs (AMD EPYC).", "Our DFT code, r²SCAN single point with band energies (52 atoms, 36 k-points, bands at 4 k-points): 22 s on 16 vCPUs (AMD EPYC).", "Our DFT code, r²SCAN DFPT Γ-point phonons, permittivity and Born charges with their ground state (52 atoms, 16 k-points, further k-points of its own for the field's response): 4.6 min on 16 vCPUs (AMD EPYC).", "pydefect, finite-size charge corrections, 9 runs: 2 to 3 s each on 4 vCPUs (AMD EPYC), summing to 22 s.", "Its runs, timed or not, include those on the perfect crystal, and the semilocal search for the defect's structures."]}}